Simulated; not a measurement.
{"formula": "CaMgAsI", "space_group": "R-3m", "property": "orbital make-up of the electronic states", "method": {"name": "r²SCAN+rVV10, with Löwdin's projections of the states", "program": "our DFT code", "known_error": "In our tests on 61 crystals, our DFT code and VASP agreed within 0.05 eV on a centre and 1 point on a share nine times in ten, but another choice of orbitals often changes a share by 10 to 60% of itself, and typically moves a centre by 0.1 eV, or by 0.3 for an early metal's d and 0.7 for a metal's p."}, "notes": ["Our DFT code projects the states on free atoms' orbitals, made orthogonal by Löwdin's method, and our own script averages over energy, so counts and shares are approximate.", "A shell's centre is the mean energy of the middle 80% of its filled states, over all its element's atoms, and its marks are the means around their 10% and 90% points. Its count includes its share of the bonds, so a formally empty shell has one too.", "Energies are from the valence-band top, and states are counted down to −17 eV. A shell may have gaps between its marks, so its centre is a mean and needn't be a level. Weight in a distant band can pull a mark far out, and the centre too.", "The shares of the highest filled and the lowest empty state are means over any states that are degenerate with them. Those within 0.3 eV can differ, since a flatter band nearby can outweigh that state.", "The empty d shell of Ca is projected on for the shares, and not for the counts.", "The d shell of Ca is wide enough to take in part of the neighbours' states, so its weight in the filled states can be too high.", "These states are calculated without spin–orbit coupling, which would split I 5p.", "The remaining notes are on the crystal's structure and ground state.", "The gap in r²SCAN+rVV10 is typically 20 to 30% too narrow, by our tests.", "With spin–orbit coupling a gap in r²SCAN+rVV10 is usually too narrow, so it needn't be nearer the real one than the gap without."], "caution": "Some of these results are doubtful; see the notes after them.", "structure": {"cell": {"a": 4.362, "c": 42.595}, "sites": [["Ca", "6c", 0, 0, 0.0832], ["Mg", "6c", 0, 0, 0.3111], ["As", "6c", 0, 0, 0.3748], ["I", "6c", 0, 0, 0.2075]], "relaxed_in": "r²SCAN+rVV10", "starting_structure": "a calculated one from the Alexandria database"}, "values": {"filled_shells": {"As 4s": {"electrons_per_atom": 1.8, "centre_eV": -9.71, "lower_mark_eV": -10.1, "upper_mark_eV": -8.1}, "As 4p": {"electrons_per_atom": 5.0, "centre_eV": -1.55, "lower_mark_eV": -3.3, "upper_mark_eV": -0.5}, "I 5p": {"electrons_per_atom": 5.7, "centre_eV": -2.05, "lower_mark_eV": -3.0, "upper_mark_eV": -1.3}}, "shares_within_0.3_eV_of_the_valence_band_top_percent": {"As 4p": 78, "I 5p": 14, "Ca 3d": 6, "the rest": 2}, "shares_within_0.3_eV_of_the_conduction_band_bottom_percent": {"Ca 3d": 48, "As 4p": 3, "I 5p": 2, "As 4s": 1, "the rest": 46}, "shares_of_the_highest_filled_state_percent": {"As 4p": 84, "I 5p": 10, "Ca 3d": 4, "the rest": 2}, "shares_of_the_lowest_empty_state_percent": {"Ca 3d": 49, "As 4p": 3, "I 5p": 2, "As 4s": 1, "the rest": 46}}, "ground_state": {"method": "r²SCAN+rVV10", "program": "our DFT code", "energy_above_hull_meV_per_atom": 5, "magnetic_order": "none"}, "notes_on_the_results": {"notes": ["The rest of the states lies in shells that aren't named, such as most elements' outer s, or in no orbital, as between the atoms. At the conduction-band bottom it is so large that the named shells are a poor description. Most metals' empty p shells aren't projected on, so their neighbours' counts and shares take in part of that weight."]}, "run_times": {"this_property": ["Our DFT code, r²SCAN+rVV10 single point with density of states, 2 runs (8 atoms, 7×7×7 k-mesh, 15×15×15 k-mesh for the density of states): 39 to 42 s each on 16 vCPUs (Intel Xeon).", "Of these, the runs added for the analysis of the shells (methods run: r²SCAN+rVV10) used 10 vCPU-minutes.", "Of these, the runs added for the analysis of the band edges (methods run: r²SCAN+rVV10) used 11 vCPU-minutes.", "A calculation may also rest on runs that weren't added for it."]}}